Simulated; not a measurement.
{"title": "A matched pair for the selective deposition of HfO₂: HfCpCl₃, with SiMe₃(NMe₂) as the inhibitor, on W(110) and on SiO₂", "precursor": "HfCpCl₃ [trichloro(cyclopentadienyl)hafnium]", "inhibitor": "SiMe₃(NMe₂) [(dimethylamino)trimethylsilane]", "co-reactant": "H₂O [water]", "series": ["Selective deposition: each precursor, after SiMe₃(NMe₂) [(dimethylamino)trimethylsilane], on two surfaces. The first is bare W(110), and the second is amorphous SiO₂ with 4.1 OH per nm²", "Selective deposition: HfCpCl₃ [trichloro(cyclopentadienyl)hafnium], after each inhibitor, on two surfaces. The first is bare W(110), and the second is amorphous SiO₂ with 4.1 OH per nm²"], "method": "Plane-wave PAW DFT, on periodic slabs. Learned potentials quenched any glass and proposed the poses and paths, and r²SCAN+rVV10 refined the lowest, so it gives the structures, bond lengths and charges. The other functionals' energies are single points on those structures, with hybrids only where the slab has a gap. A lower pose or path may exist, and only a few sorts of first reaction were searched. On a layer those were up to three sorts at what is left of the surface, and one attack on the inhibitor.", "known_errors": "Such calculations failed our test of whether they predict a measured selectivity. A kinetic rule, which we fixed beforehand, turned their energies into a call of growth on one surface, on the other, or with no selectivity. It was right for 22 of 50 published cases (44%), where always saying “no selectivity” is right for 25. Of the 25 selective cases it got 6 and had 3 backwards, and it called 9 of the other 25 selective. Where all the functionals agreed it was right for 19 of 38. On 24 further cases it got 11, as does that same guess. This tests the slabs, the energies and that rule together, and says nothing of any one energy's accuracy. The simpler comparisons of rates that are given here weren't tested themselves, and neither they nor the methods' agreement should be read as a forecast of whether or where a film grows. Each surface is one small, ideal patch, which is taken to stay as it is. A rate is that of the most reactive site that was found, however scarce, so a face with few such sites can seem as reactive as one with many. Steps, grain boundaries, dirt, later reactions, the precursor's decomposition in the gas and the growth of nuclei are left out, so a ratio of first steps' rates isn't a film's selectivity. This method's transition states missed our check against measurements: r²SCAN+rVV10 put 18 of 19, mostly of small molecules on silicon and metals, lower against the gas than experiments do, and was off by 0.38 eV on average (76% of their mean size, or 3.7 decades in a rate at 250 °C), and rev-vdW-DF2 by 0.30 eV (59%). A second check judged r²SCAN+rVV10's mean errors by pass marks that we fixed beforehand. Its measurements are mostly of small molecules, and its desorptions mostly of weakly bound ones, near 200 K. The 55 free-energy barriers to desorption from metals were 22% off, mostly too high, which passes, but is no better than guessing one value for all (rev-vdW-DF2 was 30% off, mostly too low, and misses). Without Au and Ag r²SCAN+rVV10's error is 32%, which would miss. The 31 on bare oxides and graphite were 18% off, which passes (rev-vdW-DF2 was 29% off, and misses). The 20 prefactors of desorption were 1.5 decades off, mostly too high, which only just passes, but is no better than guessing one value for all. The 16 free-energy barriers to a first reaction on metals were 26% off, mostly too low, which misses (rev-vdW-DF2 was 26% off, mostly too low, and misses). The 14 free-energy barriers to a layer's decomposition on metals were 51% off, mostly too high, which misses, and is no better than guessing one value for all (rev-vdW-DF2 was 50% off, and misses). The worst was four times too high, in a perfect layer that left its fragments no free site, and 3 more layers gave no value. The 10 chances that a precursor reacts at a collision were 4.2 decades off, too high in 8, which misses, and is no better than guessing one value for all (rev-vdW-DF2 was 4.0 decades off, too high in 8, and misses). About half of those references are our estimates from the dose that saturates a face, whereas the calculation is for its best site. The 12 chances that H₂ or CH₄ reacts at a collision with a metal were 1.6 decades off, too high in 12, which passes (rev-vdW-DF2 was 1.0 decades off, too high in 10, and passes). The 43 full layers' densities were 27% off, which misses. On metals the outcome was right for 42 of 43 molecules that react on heating, and 18 of 27 that leave whole, which misses. Another 5 of its slowest cases hadn't ended. No rate was checked for a precursor of Mo, Ru or Hf, on a native oxide, or for any precursor on a layer. The SiO₂ slab isn't in its lowest form. The values here count from the slab as it was prepared, unless they say otherwise.", "definitions": "Energies are electronic ones, in eV, with no zero-point term. A binding energy, a top and a reaction energy count from the surface and the molecule apart, and are negative where they lie lower. A reaction's top is its highest saddle, or what stands in for one, and its products may lie higher still. Its barrier is that top above the whole molecule's bound state, as it's given. No barrier was searched between that state and the gas or a path's start, so the desorption barrier is taken as the binding's size. A reaction's values are those of the site where its path was followed, and its product may lie lower at another. A table of the fastest reaction's rates takes each method's own fastest at each temperature. But on a layer each reaction's way in from the gas was followed too, and gives the top where it's the harder step. A layer's loss counts from the intact layer, with any co-reactant apart. It's that of one of the better-held molecules, so a weaker one may go sooner, and the last ones later. A method that has no value for it is given r²SCAN+rVV10's in the fates. Those and the uptakes are a freshly dosed layer's, before any co-reactant. A star marks what is bound to the surface, and ·H a molecule or ligand that has taken up a hydrogen.", "rates": {"about": "Rates are by transition-state theory, from each named method's energies on r²SCAN+rVV10's structures, with a value for each temperature. The spread is the range of the methods' logarithms. rev-vdW-DF2 and optB88-vdW are close kin, so their agreement shows little. Gases are ideal, with their translation, rigid rotation, symmetry number and spin. Calculated vibrations are r²SCAN+rVV10's harmonic ones, of the whole molecule and of the surface's light atoms that it engages. A small imaginary one counts as real, and any under 50 cm⁻¹ is raised to that. Estimated vibrations come from a rule of ours, which turns a gas's rigid motions into soft vibrations and is fitted to calculated ones, so their prefactors are only typical ones. On 919 calculated states, most of them outside that fit, it misses the free energy's thermal part by 12% on average (about 13-fold in a rate at 280 °C), and by far more with bulky ligands, so it's shifted to match a like calculated state where there is one. For a bulky precursor that is bonded or reacting on an insulator's layer, that shift instead comes from fits of ours to how tightly its structure is held, made on about 4,000 calculated states. With each face left out in turn, they miss those states' thermal part by 5% on average (about threefold in a rate at 250 °C). They're less sure in the most crowded states, and at a top that is no saddle. On a conductor's layer the same fits are used, and are less sure, since they were made on insulators. They're corrected there by half of their mean miss on the clean face, for that precursor or else for others. Every site is taken to cover 0.2 nm², to match the calculated one, to ignore its neighbours and to trap each molecule that strikes it while it's empty. Desorption follows from that by detailed balance. “At once” marks a constant over kT/h, about 10¹³ s⁻¹, where this theory fails and no spread is given. A reaction's rate is how fast an unreacted site is converted for good, if that were its only reaction. A product can fall back until its by-product leaves, or until a further step uses it up, which is assumed to take a second. Only the time that a site spends unreacted is counted, so a rate can exceed that step's. A reaction with no barrier, whose product lies below the bound molecule, is taken straight from the gas, with no wait as that molecule, so its rate is an upper limit. A layer's group that leaves as a molecule counts as lost only once it's in the gas. An H atom that splits off an arriving molecule on a metal is assumed not to return. The rate includes the wait for a molecule, so it can't exceed the collisions, and methods that all reach that limit may still differ on the barrier. Tunnelling, other conformers and a weakly bound molecule's free gliding are left out, so the spread isn't the whole error. These are single steps on an ideal face, and not rates of growth.", "celsius": [150, 250, 350], "pressures_Pa": {"precursor": 10, "inhibitor": 100, "co-reactant": 100}}, "surfaces": {"W(110)": {"is": "bare W(110)", "work_function_eV": {"r²SCAN+rVV10": 4.99}}, "SiO₂": {"is": "amorphous SiO₂ with 4.1 OH per nm²", "note": "This is one patch of 1.5 nm² of one glass, whose sites differ from each other and from other patches'. It has strained small rings, and hollows about 5 Å deep.", "slab's_band_edges_from_the_vacuum_eV": {"r²SCAN+rVV10": {"highest_filled": -8.15, "lowest_empty": -1.93}, "HSE06-D3(BJ)": {"highest_filled": -9.09, "lowest_empty": -1.75}}}}, "precursor_on_the_clean_surfaces": {"W(110)": {"cell": "1.13 nm², 64 atoms before the gas, 3×3 k-points and 510 eV", "doubts": ["Some of these results are doubtful; see the notes after them."], "whole_molecule": {"held_by": "4 bonds between its Hf and the face's W and 5 bonds between its Cl and the face's W", "shortest_distances_Å": {"its Hf to the face's W": 2.88, "its Cl to the face's W": 2.55}, "its_most_stretched_bond": "Hf–Cl, by 20%", "bader_charge_of_the_bound_molecule_e": -0.69, "binding_energy_eV": {"r²SCAN+rVV10": -3.29, "rev-vdW-DF2": -2.86, "optB88-vdW": -2.74, "spread": "0.55 eV (17%)"}, "vibrations": "calculated", "desorption": {"log10_prefactor_per_second_at_250_C": 18.3, "log10_rate_constant_per_second": {"r²SCAN+rVV10": [-19.9, -12.6, -7.7], "rev-vdW-DF2": [-14.8, -8.5, -4.2], "optB88-vdW": [-13.3, -7.2, -3.1], "spread": [6.6, 5.4, 4.6]}}}, "fastest_reaction_by_r²SCAN+rVV10_at_250_C": {"equation": "HfCpCl₃ → Hf(C₅H₅)Cl₂* + Cl*", "doubts": ["Some of these results are doubtful; see the notes after them."], "sort": "scission of its Hf–Cl bond", "bader_charge_of_the_gas's_atoms_at_its_end_e": -0.71, "reaction_energy_eV": {"r²SCAN+rVV10": -3.4, "rev-vdW-DF2": -2.95, "optB88-vdW": -2.82, "spread": "0.58 eV (17%)"}, "vibrations": "calculated", "notes_on_the_results": {"doubts": ["No barrier was found on the path to its product, so its rate is an upper limit."]}}, "log10_rate_of_the_fastest_reaction_per_site_per_second": {"r²SCAN+rVV10": [4.1, 4.1, 4.1], "rev-vdW-DF2": [4.1, 4.1, 4.1], "optB88-vdW": [4.1, 4.1, 4.1], "spread": [0.0, 0.0, 0.0]}, "other_reactions": [{"equation": "HfCpCl₃ → C₅H₄Cl₃Hf* + H*, by C–H scission", "doubts": ["Some of these results are doubtful; see the notes after them."], "r²SCAN+rVV10": {"top_eV": -2.9, "reaction_energy_eV": -4.07}, "notes_on_the_results": {"doubts": ["Another proposed path, which might be lower, came to nothing in DFT."]}}], "notes_on_the_results": {"doubts": ["The bound molecule has a bond far longer than in the gas (Hf–Cl, by 20%), so it's only loosely called whole."]}}, "SiO₂": {"cell": "1.45 nm², 101 atoms before the gas, 1×1 k-points and 540 eV", "whole_molecule": {"held_by": "2 bonds between its Hf and the face's O and 3 hydrogen bonds between its Cl and the face's H", "shortest_distances_Å": {"its Hf to the face's O": 2.35, "its Cl to the face's H": 2.23}, "its_most_stretched_bond": "Hf–Cl, by 6%", "bader_charge_of_the_bound_molecule_e": -0.01, "binding_energy_eV": {"r²SCAN+rVV10": -1.14, "rev-vdW-DF2": -0.85, "optB88-vdW": -1.12, "HSE06-D3(BJ)": -1.18, "ωB97M-V": -1.29, "spread": "0.44 eV (39%)"}, "vibrations": "calculated", "desorption": {"log10_prefactor_per_second_at_250_C": 19.0, "log10_rate_constant_per_second": {"r²SCAN+rVV10": [6.9, 9.2, 10.8], "rev-vdW-DF2": [10.3, 12.0, "at once"], "optB88-vdW": [7.1, 9.4, 10.9], "HSE06-D3(BJ)": [6.4, 8.8, 10.5], "ωB97M-V": [5.1, 7.8, 9.6], "spread": [5.2, 4.2, null]}}}, "fastest_reaction_by_r²SCAN+rVV10_at_250_C": {"equation": "O–H* + HfCpCl₃ → O–Hf(C₅H₅)Cl₂* + HCl", "doubts": ["Some of these results are doubtful; see the notes after them."], "sort": "exchange of its Cl with the face's O–H", "lengths_at_its_top_Å": {"O–H, parting": 1.41, "H–Cl, forming": 1.41, "Hf–O, forming": 2.04}, "barrier_eV": {"r²SCAN+rVV10": 0.72, "rev-vdW-DF2": 0.53, "optB88-vdW": 0.58, "HSE06-D3(BJ)": 0.67, "ωB97M-V": 0.94, "spread": "0.41 eV (57%)"}, "top_eV": {"r²SCAN+rVV10": -0.41, "rev-vdW-DF2": -0.32, "optB88-vdW": -0.54, "HSE06-D3(BJ)": -0.5, "ωB97M-V": -0.35, "spread": "0.22 eV (54%)"}, "reaction_energy_with_the_by_product_in_the_gas_eV": {"r²SCAN+rVV10": -0.43, "rev-vdW-DF2": -0.41, "optB88-vdW": -0.58, "HSE06-D3(BJ)": -0.58, "ωB97M-V": -0.48, "spread": "0.17 eV (40%)"}, "desorption_barrier_of_the_by_product_eV": {"r²SCAN+rVV10": 0.35, "rev-vdW-DF2": 0.31, "optB88-vdW": 0.39, "HSE06-D3(BJ)": 0.37, "ωB97M-V": 0.34, "spread": "0.08 eV (23%)"}, "vibrations": "calculated", "log10_prefactor_per_second_at_250_C": 12.6, "notes_on_the_results": {"doubts": ["Another proposed path, which might be lower, came to nothing in DFT.", "A path with a saddle 0.38 eV lower was passed over, for its poorer product or its other stages."]}}, "log10_rate_of_the_fastest_reaction_per_site_per_second": {"r²SCAN+rVV10": [2.9, 1.9, 1.2], "rev-vdW-DF2": [1.9, 1.0, 0.5], "optB88-vdW": [4.0, 3.1, 2.3], "HSE06-D3(BJ)": [3.8, 2.7, 1.9], "ωB97M-V": [2.1, 1.3, 0.7], "spread": [2.1, 2.1, 1.8]}, "other_reactions": [{"equation": "O–H* + HfCpCl₃ → O–HfCl₃* + CpH", "r²SCAN+rVV10": {"top_eV": -0.02, "reaction_energy_with_the_by_product_in_the_gas_eV": -0.46}, "notes_on_the_results": {"doubts": ["A neighbouring proton served, and at the path's end its group hasn't got the reacting group's own in return."]}}]}}, "inhibitor_on_the_clean_surfaces": {"W(110)": {"cell": "1.13 nm², 64 atoms before the gas, 3×3 k-points and 510 eV", "whole_molecule": {"held_by": "1 bond between its N and the face's W", "shortest_distances_Å": {"its N to the face's W": 2.41}, "its_most_stretched_bond": "Si–N, by 6%", "bader_charge_of_the_bound_molecule_e": -0.08, "binding_energy_eV": {"r²SCAN+rVV10": -1.38, "rev-vdW-DF2": -1.11, "optB88-vdW": -1.14, "spread": "0.27 eV (20%)"}, "vibrations": "calculated", "desorption": {"log10_prefactor_per_second_at_250_C": 19.1, "log10_rate_constant_per_second": {"r²SCAN+rVV10": [3.1, 6.2, 8.3], "rev-vdW-DF2": [6.4, 8.8, 10.5], "optB88-vdW": [6.1, 8.6, 10.2], "spread": [3.3, 2.6, 2.2]}}}, "fastest_reaction_by_r²SCAN+rVV10_at_250_C": {"equation": "SiMe₃(NMe₂) → C₅H₁₄NSi* + H*, by C–H scission", "doubts": ["Some of these results are doubtful; see the notes after them."], "sort": "scission of one of its C–H bonds", "lengths_at_its_top_Å": {"C–H, parting": 1.39}, "bader_charge_of_the_gas's_atoms_at_its_end_e": -1.13, "barrier_eV": {"r²SCAN+rVV10": 0.32, "rev-vdW-DF2": 0.34, "optB88-vdW": 0.43, "spread": "0.11 eV (34%)"}, "top_eV": {"r²SCAN+rVV10": -1.06, "rev-vdW-DF2": -0.76, "optB88-vdW": -0.7, "spread": "0.36 eV (34%)"}, "reaction_energy_eV": {"r²SCAN+rVV10": -2.61, "rev-vdW-DF2": -2.16, "optB88-vdW": -2.03, "spread": "0.58 eV (22%)"}, "vibrations": "calculated", "log10_prefactor_per_second_at_250_C": 12.1, "notes_on_the_results": {"doubts": ["Its reaction energy is that of a lower form of the product, to which no way was calculated."]}}, "log10_rate_of_the_fastest_reaction_per_site_per_second": {"r²SCAN+rVV10": [5.4, 5.3, 5.3], "rev-vdW-DF2": [5.4, 5.3, 4.8], "optB88-vdW": [5.4, 5.2, 4.4], "spread": [0.0, 0.1, 0.9]}, "other_reactions": [{"equation": "SiMe₃(NMe₂) → SiMe₃* + NMe₂*", "doubts": ["Some of these results are doubtful; see the notes after them."], "r²SCAN+rVV10": {"reaction_energy_eV": -2.57}, "notes_on_the_results": {"doubts": ["No path was found.", "On its path the molecule comes near its periodic image, so the values include that contact."]}}]}, "SiO₂": {"cell": "1.45 nm², 101 atoms before the gas, 1×1 k-points and 540 eV", "whole_molecule": {"held_by": "1 hydrogen bond between its N and the face's H", "shortest_distances_Å": {"its N to the face's H": 1.61}, "its_most_stretched_bond": "Si–N, by 3%", "bader_charge_of_the_bound_molecule_e": 0.12, "binding_energy_eV": {"r²SCAN+rVV10": -1.08, "rev-vdW-DF2": -1.06, "optB88-vdW": -1.3, "HSE06-D3(BJ)": -1.18, "ωB97M-V": -1.06, "spread": "0.24 eV (22%)"}, "vibrations": "calculated", "desorption": {"log10_prefactor_per_second_at_250_C": 18.4, "log10_rate_constant_per_second": {"r²SCAN+rVV10": [6.5, 8.8, 10.3], "rev-vdW-DF2": [6.8, 9.0, 10.5], "optB88-vdW": [4.0, 6.7, 8.6], "HSE06-D3(BJ)": [5.4, 7.9, 9.6], "ωB97M-V": [6.9, 9.1, 10.6], "spread": [2.9, 2.4, 2.0]}}}, "fastest_reaction_by_r²SCAN+rVV10_at_250_C": {"equation": "O–H* + SiMe₃(NMe₂) → O–SiMe₃* + HNMe₂", "doubts": ["Some of these results are doubtful; see the notes after them."], "sort": "exchange of its NMe₂ with the face's O–H", "lengths_at_its_top_Å": {"O–H, parting": 2.16, "H–N, forming": 1.02, "Si–O, forming": 1.93}, "barrier_eV": {"r²SCAN+rVV10": 0.45, "rev-vdW-DF2": 0.48, "optB88-vdW": 0.43, "HSE06-D3(BJ)": 0.54, "ωB97M-V": 0.38, "spread": "0.16 eV (36%)"}, "top_eV": {"r²SCAN+rVV10": -0.64, "rev-vdW-DF2": -0.59, "optB88-vdW": -0.87, "HSE06-D3(BJ)": -0.64, "ωB97M-V": -0.68, "spread": "0.28 eV (44%)"}, "reaction_energy_with_the_by_product_in_the_gas_eV": {"r²SCAN+rVV10": -0.99, "rev-vdW-DF2": -0.92, "optB88-vdW": -1.02, "HSE06-D3(BJ)": -1.01, "ωB97M-V": -1.0, "spread": "0.10 eV (10%)"}, "desorption_barrier_of_the_by_product_eV": {"r²SCAN+rVV10": 0.51, "rev-vdW-DF2": 0.47, "optB88-vdW": 0.66, "HSE06-D3(BJ)": 0.54, "ωB97M-V": 0.54, "spread": "0.19 eV (37%)"}, "vibrations": "calculated", "log10_prefactor_per_second_at_250_C": 12.1, "notes_on_the_results": {"doubts": ["An approximate top stands in for its transition state, so its rate is rough.", "Its top is a saddle that a separate search of ours found, and wasn't converged again here."]}}, "log10_rate_of_the_fastest_reaction_per_site_per_second": {"r²SCAN+rVV10": [4.4, 3.3, 2.6], "rev-vdW-DF2": [3.8, 2.8, 2.2], "optB88-vdW": [5.2, 5.1, 4.4], "HSE06-D3(BJ)": [4.1, 3.3, 2.6], "ωB97M-V": [4.8, 3.7, 2.9], "spread": [1.4, 2.3, 2.2]}}}, "inhibitor_layers": {"W(110)": {"form": "a layer of SiC₅H₁₄N from SiMe₃(NMe₂), held by C–W and N–W bonds (SiMe₃(NMe₂) → SiC₅H₁₄N* + ½ H₂)", "molecules_in_the_cell": 3, "molecules_per_nm2": 2.0, "height_Å": 5.4, "bonds_to_the_face": {"Si–W": {"for_each_molecule": 0.3, "mean_Å": 3.18}, "C–W": {"for_each_molecule": 2.3, "mean_Å": 2.36}, "N–W": {"for_each_molecule": 1.0, "mean_Å": 2.4}}, "share_of_the_face_hidden_from_above": 0.84, "widest_opening_from_above_Å": 1.4, "widest_opening_with_one_missing_Å": 7.0, "energy_of_adding_the_first_eV": {"r²SCAN+rVV10": -1.63, "rev-vdW-DF2": -1.39, "optB88-vdW": -1.34, "spread": "0.29 eV (18%)"}, "loss_by_heat": {"equation": "C₅H₁₄NSi* → CH₂* + C₄H₁₂NSi*", "doubts": ["Only the scission of one of each molecule's Si–C bonds was searched. Its other bonds may part far sooner.", "Some of these results are doubtful; see the notes after them."], "top_eV": {"r²SCAN+rVV10": 0.15, "rev-vdW-DF2": 0.16, "optB88-vdW": 0.23, "spread": "0.08 eV (53%)"}, "reaction_energy_eV": {"r²SCAN+rVV10": -0.3, "rev-vdW-DF2": -0.24, "optB88-vdW": -0.12, "spread": "0.18 eV (60%)"}, "vibrations": "calculated and estimated", "log10_rate_of_crossing_its_top_per_molecule_per_second": {"r²SCAN+rVV10": [10.7, 11.0, 11.3], "rev-vdW-DF2": [10.5, 10.9, 11.1], "optB88-vdW": [9.7, 10.2, 10.6], "spread": [1.0, 0.8, 0.7]}, "notes_on_the_results": {"doubts": ["By r²SCAN+rVV10 at 250 °C its product mostly falls back, so its rate of crossing is an upper limit on its decomposing by this path.", "In C₅H₁₄NSi* → CH₂* + C₄H₁₂NSi* nothing was followed to the gas. Its products lie where the path ended, which may be far above their lowest places. So the molecule may decompose nearly as fast as it crosses that top."]}}, "loss_by_H₂O": {"equation": "C₅H₁₄NSi* + H₂O → SiMe₃(NMe₂) + OH*", "doubts": ["Some of these results are doubtful; see the notes after them."], "top_eV": {"r²SCAN+rVV10": 0.29, "rev-vdW-DF2": 0.3, "optB88-vdW": 0.22, "spread": "0.08 eV (28%)"}, "reaction_energy_with_the_by_product_in_the_gas_eV": {"r²SCAN+rVV10": 0.43, "rev-vdW-DF2": 0.32, "optB88-vdW": 0.3, "spread": "0.13 eV (30%)"}, "the_same_with_the_product_settled_to_a_lower_form_which_the_rates_do_not_use_eV": {"r²SCAN+rVV10": 0.1, "rev-vdW-DF2": 0.02, "optB88-vdW": 0.02, "spread": "0.08 eV (80%)"}, "vibrations": "calculated", "log10_rate_per_molecule_per_second": {"r²SCAN+rVV10": [-1.4, -0.8, -0.4], "rev-vdW-DF2": [-1.6, -1.0, -0.5], "optB88-vdW": [-0.6, -0.1, 0.2], "spread": [1.0, 0.9, 0.7]}, "notes_on_the_results": {"doubts": ["The layer is crowded, in that its weakest molecule gains 0.3 eV less than a lone one in r²SCAN+rVV10. Any one molecule's loss can relieve that, so a fast loss may only thin the layer."]}}}, "SiO₂": {"form": "a layer of SiC₃H₉ from SiMe₃(NMe₂), held by Si–O bonds, in place of some of the face's H (SiMe₃(NMe₂) + H* → SiC₃H₉* + C₂H₇N)", "molecules_in_the_cell": 4, "molecules_per_nm2": 2.8, "height_Å": 3.1, "bonds_to_the_face": {"Si–O": {"for_each_molecule": 1.0, "mean_Å": 1.67}}, "share_of_the_face_hidden_from_above": 0.79, "widest_opening_from_above_Å": 3.2, "widest_opening_with_one_missing_Å": 5.1, "face's_protons_left_in_the_cell": {"O–H": 2}, "energy_of_adding_the_first_eV": {"r²SCAN+rVV10": -1.06, "rev-vdW-DF2": -0.97, "optB88-vdW": -1.11, "HSE06-D3(BJ)": -1.12, "ωB97M-V": -1.06, "spread": "0.15 eV (14%)"}, "loss_by_heat": {"equation": "C₃H₉OSi* + H* → C₃H₁₀OSi", "doubts": ["Some of these results are doubtful; see the notes after them."], "top_eV": {"r²SCAN+rVV10": 1.49, "rev-vdW-DF2": 1.39, "optB88-vdW": 1.46, "HSE06-D3(BJ)": 1.59, "ωB97M-V": 1.52, "spread": "0.20 eV (13%)"}, "reaction_energy_with_the_by_product_in_the_gas_eV": {"r²SCAN+rVV10": 2.16, "rev-vdW-DF2": 1.95, "optB88-vdW": 2.21, "HSE06-D3(BJ)": 2.31, "ωB97M-V": 2.17, "spread": "0.36 eV (17%)"}, "vibrations": "calculated and estimated", "log10_rate_per_molecule_per_second": {"r²SCAN+rVV10": [-5.6, -1.4, 1.1], "rev-vdW-DF2": [-3.7, -0.4, 1.9], "optB88-vdW": [-6.0, -1.5, 1.2], "HSE06-D3(BJ)": [-7.2, -2.5, 0.2], "ωB97M-V": [-5.7, -1.7, 0.8], "spread": [3.5, 2.1, 1.7]}, "notes_on_the_results": {"doubts": ["Its top has no imaginary vibration among the atoms that were moved, so it's very flat, or needs more of the face to move.", "A path with a saddle 0.28 eV lower was passed over, for its poorer product or its other stages.", "The step C₃H₉OSi* + H* → C₃H₁₀OSi uses up a cell's 2 remaining acidic H, so by itself it can take at most 2 of its 4 molecules, and only thins the layer.", "The layer is crowded, in that its weakest molecule gains 0.4 eV less than a lone one in r²SCAN+rVV10. Any one molecule's loss can relieve that, so a fast loss may only thin the layer."]}}, "loss_by_H₂O": {"equation": "C₃H₉Si* + H₂O → C₃H₁₀OSi + H*", "doubts": ["Some of these results are doubtful; see the notes after them."], "top_eV": {"rev-vdW-DF2": 1.15, "HSE06-D3(BJ)": 1.27, "ωB97M-V": 1.22}, "reaction_energy_with_the_by_product_in_the_gas_eV": {"rev-vdW-DF2": 0.29, "optB88-vdW": 0.51, "HSE06-D3(BJ)": 0.46, "ωB97M-V": 0.45}, "vibrations": "calculated", "log10_rate_per_molecule_per_second": {"rev-vdW-DF2": [-12.5, -9.8], "HSE06-D3(BJ)": [-14.0, -11.0, -9.0], "ωB97M-V": [-13.4, -10.5, -8.6]}, "notes_on_the_results": {"doubts": ["The layer is crowded, in that its weakest molecule gains 0.4 eV less than a lone one in r²SCAN+rVV10. Any one molecule's loss can relieve that, so a fast loss may only thin the layer."]}}}}, "precursor_on_a_full_layer": {"SiO₂": {"note": "These take the layer as given, though r²SCAN+rVV10 doesn't show it to stay at 350 °C.", "cell": "1.45 nm², with 149 atoms in the slab and its layer, 1×1 k-points and a cutoff of 540 eV", "whole_molecule": {"held_by": "no bond or hydrogen bond, going by distances", "shortest_distances_Å": {"its Cl to an inhibitor's H": 2.91}, "height_of_its_Hf_above_the_undisturbed_layer's_highest_heavy_atom_Å": 1.9, "bader_charge_of_the_bound_molecule_e": 0.0, "binding_energy_eV": {"r²SCAN+rVV10": -0.57, "rev-vdW-DF2": -0.49, "optB88-vdW": -0.76, "HSE06-D3(BJ)": -0.66, "ωB97M-V": -0.69, "spread": "0.27 eV (47%)"}, "vibrations": "estimated", "desorption": {"log10_rate_constant_per_second": {"r²SCAN+rVV10": [12.3, "at once", "at once"], "rev-vdW-DF2": ["at once", "at once", "at once"], "optB88-vdW": [10.0, 11.5, 12.5], "HSE06-D3(BJ)": [11.3, 12.5, "at once"], "ωB97M-V": [10.9, 12.3, "at once"]}}}, "fastest_reaction_by_r²SCAN+rVV10_at_250_C": {"equation": "O–[C₃H₉Si]* + HfCpCl₃ → O–Hf(C₅H₅)Cl₂* + [C₃H₉Si]Cl, where the inhibitor's group is in square brackets", "sort": "an attack across the Si–O bond that anchors the inhibitor", "lengths_at_its_top_Å": {"Si–O, parting": 2.37, "Si–Cl, forming": 2.55, "Hf–O, forming": 2.15}, "barrier_eV": {"r²SCAN+rVV10": 2.0, "rev-vdW-DF2": 2.01, "optB88-vdW": 1.93, "HSE06-D3(BJ)": 2.05, "ωB97M-V": 1.85, "spread": "0.20 eV (10%)"}, "vibrations": "estimated", "log10_prefactor_per_second_at_250_C": 11.6}, "log10_rate_of_the_fastest_reaction_per_site_per_second": {"r²SCAN+rVV10": [-20.1, -16.8, -14.4], "rev-vdW-DF2": [-21.2, -17.6, -15.2], "optB88-vdW": [-17.0, -14.2, -12.3], "HSE06-D3(BJ)": [-19.7, -16.4, -14.1], "ωB97M-V": [-17.0, -14.2, -12.3], "spread": [4.2, 3.4, 2.9]}, "other_reactions": [{"equation": "O–H* + HfCpCl₃ → O–Hf(C₅H₅)Cl₂* + HCl"}, {"equation": "O–H* + HfCpCl₃ → O–HfCl₃* + CpH", "doubts": ["Its way in between the inhibitors wasn't followed all the way from the gas, and may have a higher point."]}]}}, "precursor_on_a_layer_with_one_molecule_missing": {"W(110)": {"note": "These take the layer as given, though r²SCAN+rVV10 doesn't show it to stay at 150 or 250 or 350 °C.", "cell": "1.48 nm², with 126 atoms in the slab and its layer, 2×2 k-points and a cutoff of 510 eV", "not_searched": ["No further reaction was searched, since in the learned potential the precursor reacts freely with the face itself."], "whole_molecule": {"held_by": "bonding of its Hf to the face's W and bonding of its Cl to the face's W", "shortest_distances_Å": {"its Cl to the face's W": 2.55, "its Hf to the face's W": 2.87}, "height_of_its_Hf_above_the_undisturbed_layer's_highest_heavy_atom_Å": -2.4, "bader_charge_of_the_bound_molecule_e": -0.85, "binding_energy_eV": {"r²SCAN+rVV10": -3.17, "rev-vdW-DF2": -2.8, "optB88-vdW": -2.79, "spread": "0.38 eV (12%)"}, "vibrations": "estimated", "desorption": {"log10_prefactor_per_second_at_250_C": 18.7, "log10_rate_constant_per_second": {"r²SCAN+rVV10": [-17.9, -10.9, -6.2], "rev-vdW-DF2": [-13.5, -7.4, -3.2], "optB88-vdW": [-13.5, -7.3, -3.2], "spread": [4.4, 3.6, 3.0]}}}, "fastest_reaction_by_r²SCAN+rVV10_at_250_C": {"equation": "HfCpCl₃ → Hf(C₅H₅)Cl₂* + Cl*", "doubts": ["Some of these results are doubtful; see the notes after them."], "sort": "scission of its Hf–Cl bond", "reaction_energy_eV": {"r²SCAN+rVV10": -3.18, "rev-vdW-DF2": -2.8, "optB88-vdW": -2.78, "spread": "0.40 eV (13%)"}, "vibrations": "estimated", "notes_on_the_results": {"doubts": ["No barrier was found on the path to its product, so its rate is an upper limit.", "That nothing hinders its way from the gas is the learned potential's finding alone."]}}, "log10_rate_of_the_fastest_reaction_per_site_per_second": {"r²SCAN+rVV10": [4.1, 4.1, 4.1], "rev-vdW-DF2": [4.1, 4.1, 4.1], "optB88-vdW": [4.1, 4.1, 4.1], "spread": [0.0, 0.0, 0.0]}}, "SiO₂": {"note": "These take the layer as given, though r²SCAN+rVV10 doesn't show it to stay at 350 °C.", "cell": "1.45 nm², with 137 atoms in the slab and its layer, 1×1 k-points and a cutoff of 540 eV", "whole_molecule": {"held_by": "no bond or hydrogen bond, going by distances", "shortest_distances_Å": {"its Cl to the face's Si": 3.58}, "height_of_its_Hf_above_the_undisturbed_layer's_highest_heavy_atom_Å": 0.9, "bader_charge_of_the_bound_molecule_e": 0.01, "binding_energy_eV": {"r²SCAN+rVV10": -0.75, "rev-vdW-DF2": -0.68, "optB88-vdW": -0.97, "HSE06-D3(BJ)": -0.87, "ωB97M-V": -0.84, "spread": "0.29 eV (39%)"}, "vibrations": "estimated", "desorption": {"log10_prefactor_per_second_at_250_C": 17.8, "log10_rate_constant_per_second": {"r²SCAN+rVV10": [10.2, 11.7, 12.6], "rev-vdW-DF2": [11.0, 12.3, "at once"], "optB88-vdW": [7.6, 9.5, 10.8], "HSE06-D3(BJ)": [8.7, 10.4, 11.6], "ωB97M-V": [9.0, 10.7, 11.8], "spread": [3.4, 2.8, null]}}}, "fastest_reaction_by_r²SCAN+rVV10_at_250_C": {"equation": "O–H* + HfCpCl₃ → O–Hf(C₅H₅)Cl₂* + HCl", "sort": "exchange of its Cl with the face's O–H", "lengths_at_its_top_Å": {"O–H, parting": 1.5, "H–Cl, forming": 1.39, "Hf–O, forming": 2.07}, "barrier_eV": {"r²SCAN+rVV10": 0.78, "rev-vdW-DF2": 0.81, "optB88-vdW": 0.79, "HSE06-D3(BJ)": 0.83, "ωB97M-V": 0.79, "spread": "0.05 eV (6%)"}, "top_eV": {"r²SCAN+rVV10": 0.03, "rev-vdW-DF2": 0.13, "optB88-vdW": -0.18, "HSE06-D3(BJ)": -0.04, "ωB97M-V": -0.05, "spread": "0.31 eV"}, "reaction_energy_with_the_by_product_in_the_gas_eV": {"r²SCAN+rVV10": 0.08, "rev-vdW-DF2": 0.13, "optB88-vdW": -0.14, "HSE06-D3(BJ)": -0.04, "ωB97M-V": -0.1, "spread": "0.27 eV"}, "desorption_barrier_of_the_by_product_eV": {"r²SCAN+rVV10": 0.29, "rev-vdW-DF2": 0.21, "optB88-vdW": 0.25, "HSE06-D3(BJ)": 0.24, "ωB97M-V": 0.2, "spread": "0.09 eV (31%)"}, "vibrations": "calculated and estimated", "log10_prefactor_per_second_at_250_C": 12.0}, "log10_rate_of_the_fastest_reaction_per_site_per_second": {"r²SCAN+rVV10": [-1.9, -1.9, -1.9], "rev-vdW-DF2": [-3.1, -2.9, -2.7], "optB88-vdW": [0.5, 0.1, -0.2], "HSE06-D3(BJ)": [-1.1, -1.2, -1.3], "ωB97M-V": [-0.9, -1.1, -1.2], "spread": [3.6, 3.0, 2.5]}, "other_reactions": [{"equation": "O–H* + HfCpCl₃ → O–HfCl₃* + CpH", "r²SCAN+rVV10": {"top_eV": 0.71, "reaction_energy_with_the_by_product_in_the_gas_eV": 0.09}}, {"equation": "O–[C₃H₉Si]* + HfCpCl₃ → O–Hf(C₅H₅)Cl₂* + [C₃H₉Si]Cl, where the inhibitor's group is in square brackets", "r²SCAN+rVV10": {"top_eV": 1.14, "reaction_energy_with_the_by_product_in_the_gas_eV": -0.17}}]}}, "comparison": {"about": "These are calculated steps on ideal slabs, and no forecast of whether or where a film grows, even where the methods agree. A rule that we built on such steps called 22 of 50 published cases of selective deposition rightly (44%), where always saying “no selectivity” gets 25. What follows comes from the same states as the rates above. The precursor's uptake is how often an empty site gains it for at least a second. Where the bound molecule stays that long, every collision is assumed to count, less any that a calculated saddle before that state turns back. Otherwise it's the collisions times the chance of its likeliest reaction that leaves its central atom there. It has a range where a product can fall back or carry that atom off, or where the whole molecule, if it ignored its neighbours, would fill most sites but leaves within a second, as the further step that uses that state up takes a second or no time. Where r²SCAN+rVV10 has a by-product leave within that second, its calculated exit is the further step, and gives no range. By our own criterion the inhibitor stays where a lone molecule takes the layer's form within 100 s at 100 Pa, and then can't return to the gas within a second. A form that loses an H to a metal, or an acidic one to a bare metallic nitride's N or a metal's adsorbed O (whose hop to the metal is assumed), stays instead unless it's over 0.2 eV uphill in free energy, with that H adsorbed or gone as H₂ at 0.1 Pa, and always where we lack the H's energy. The layer is then taken to be complete, unless heat removes one of its molecules, or takes one over the top of a scission on a metal (other than a β hydrogen's), within a second, which may only thin it, and the precursor then has no rate. Nor has it where a form that wouldn't last crosses such a top, or loses one of two fragments other than H, sooner than it returns to the gas. Otherwise, where no form stays the surface is taken to be clean, though a few molecules may still break there, and where only another form does, whose layer wasn't calculated, the precursor has no rate. A layer is full by our own cut-off on what a further molecule gains, and a missing molecule's site is as it was before the inhibitor came. Further bonds, cross-links and reactions of a molecule's leftover ligands are left out, and only a few sorts of loss were searched. A form that has given off a by-product is assumed not to return, though on a hydroxylated oxide it might, by taking a neighbouring OH's proton.", "the_inhibitor's_fate": {"W(110)": {"note": "These leave out a possible way of decomposing, which wasn't searched.", "r²SCAN+rVV10": ["thins or decomposes", "thins or decomposes", "thins or decomposes"], "rev-vdW-DF2": ["thins or decomposes", "thins or decomposes", "thins or decomposes"], "optB88-vdW": ["thins or decomposes", "thins or decomposes", "thins or decomposes"]}, "SiO₂": {"r²SCAN+rVV10": ["stays", "stays", "is thinned by heat"], "rev-vdW-DF2": ["stays", "stays", "is thinned by heat"], "optB88-vdW": ["stays", "stays", "is thinned by heat"], "HSE06-D3(BJ)": ["stays", "stays", "is thinned by heat"], "ωB97M-V": ["stays", "stays", "is thinned by heat"]}}, "log10_of_the_precursor's_uptake_on_W(110)_over_that_on_SiO₂": {"without the inhibitor": {"r²SCAN+rVV10": [1.2, 2.2, 2.8], "rev-vdW-DF2": [2.3, 3.1, 3.6], "optB88-vdW": [0.2, 1.0, 1.8], "spread": [2.1, 2.1, 1.8]}}, "at_250_C": {"the inhibitor": "By r²SCAN+rVV10, on W(110) the inhibitor thins or decomposes, and on SiO₂ it stays. On W(110) heat breaks up a better-held molecule of the layer in very roughly 10^-11 s (C₅H₁₄NSi* → CH₂* + C₄H₁₂NSi*, -0.3 eV), though its fragments may rejoin. What that leaves can differ from the calculated gap. On W(110) H₂O removes a better-held molecule of the layer in about 10^1 s (C₅H₁₄NSi* + H₂O → SiMe₃(NMe₂) + OH*, +0.4 eV), which may only thin it, as it's crowded. What that leaves can differ from the calculated gap. On SiO₂ the inhibitor's own barrier is rough, as its top is no saddle. On SiO₂ heat removes a better-held molecule of the layer in very roughly 10^1 s (C₃H₉OSi* + H* → C₃H₁₀OSi, +2.2 eV), but that uses up the acidic H, and so only thins it. What that leaves can differ from the calculated gap. On SiO₂ one more molecule would still lower the free energy, by about 0.5 eV. On SiO₂ our full layer is denser than most measured trimethylsilyl layers on silica, so a real one may block far less.", "without the inhibitor": "By r²SCAN+rVV10, on W(110) the precursor binds by 3.3 eV and stays, and is assumed to be taken up at every collision, which is an upper limit, as any barrier on its way in is left out. On W(110) its bound state already has a bond far longer than in the gas, and so is partly reacted. On SiO₂ the precursor is taken up by reacting (O–H* + HfCpCl₃ → O–Hf(C₅H₅)Cl₂* + HCl), at about 10^2 s⁻¹. On SiO₂ that reaction may have an easier way than the one that is given, so the rate may be too low. Its calculated uptake is at least tenfold faster on W(110) by all 3 methods. It's over 1 s⁻¹ on both by all 3 methods."}}, "run_times": {"about": "Measured hours of all the calculations that this pair draws on, most of which other records share. A card is a GPU.", "programs": ["dft", "dft", "PET-MAD-S 1.6.0", "dft-python", "simple-dftd3 1.7"], "r²SCAN+rVV10": {"core_hours": 1559.49, "card_hours": 0.05}, "rev-vdW-DF2": {"core_hours": 140.52}, "optB88-vdW": {"core_hours": 131.57}, "HSE06-D3(BJ)": {"core_hours": 52.42, "card_hours": 0.13}, "ωB97M-V": {"core_hours": 163.67, "card_hours": 0.24}, "searches, and other runs": {"core_hours": 600.97, "card_hours": 0.27}}}